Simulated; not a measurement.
{"formula": "Mn3B7O13F", "space_group": "R3c", "property": "altermagnetism and spin splitting", "method": {"name": "r²SCAN+U (U = 1.7 eV on Mn)", "program": "dft", "known_error": "Its classing of a given order agreed with a second analysis for all 137 antiferromagnets in our tests, and r²SCAN overstated the largest splitting by 40% in the one metal that we set against photoemission (Yang et al., arXiv:2405.12575)."}, "notes": ["These values belong to the calculated collinear order, which may well not be the real one, and another order would have others.", "The remaining notes are on the crystal's structure and ground state.", "In our tests on oxides of divalent Mn or Ni, the gap in r²SCAN with a U was mostly too narrow, by up to 1.8 eV.", "r²SCAN+U can choose the wrong magnetic order, or give one to a crystal that really has none."], "caution": "The crystal's structure or ground state is in some doubt; see the notes after the results.", "values": {"is_altermagnet": true, "largest_spin_moment_within_a_sphere_μB": 4.23, "wave_type": "d", "mean_splitting_in_the_top_1_eV_of_filled_states_eV": 0.011, "mean_splitting_in_the_bottom_1_eV_of_empty_states_eV": 0.01, "largest_splitting_in_those_filled_states_eV": 0.045, "is_clearly_below_other_sorts_of_order": false, "best_other_order_less_best_altermagnet_meV_per_magnetic_atom": 0.3}, "structure": {"cell": {"a": 8.627, "c": 21.393}, "sites": [["Mn", "18b", 0.0559, 0.527, 0], ["B", "6a", 0, 0, 0.112], ["B", "18b", 0.0057, 0.4995, 0.2595], ["B", "18b", 0.0996, 0.2028, 0.4809], ["O", "6a", 0, 0, 0.4966], ["O", "18b", 0.0008, 0.1588, 0.6145], ["O", "18b", 0.0242, 0.2274, 0.9239], ["O", "18b", 0.0265, 0.4462, 0.6977], ["O", "18b", 0.0729, 0.3771, 0.1379], ["F", "6a", 0, 0, 0.3026]], "relaxed_in": "r²SCAN+U (U = 1.7 eV on Mn)", "starting_structure": "a guess, made by putting other elements into another crystal's structure, and relaxing or resizing it with learned potentials"}, "ground_state": {"method": "r²SCAN+U", "program": "dft", "energy_above_hull_meV_per_atom": 0, "magnetic_order": "antiferromagnetic", "kind_of_order_is_decided_in_this_method": false}, "notes_on_the_results": {"notes": ["In the calculated order, spins are opposed in 2/3 of the Mn–Mn pairs at 3.59 Å and in 1/3 at 4.41 Å. The real crystal's pattern can be another.", "It is an altermagnet, of d-wave type. No translation or inversion takes one spin's atoms to the other's, but a glide reflection does. So the two spins' bands are split, with a sign that changes across two surfaces through Γ. Of the orders that were searched, the best that isn't an altermagnet lies within 0.5 meV per Mn of it, which is too close to rank. An order that alternates from cell to cell is no altermagnet. For each of the 5 distinct ways to double the cell, the one that is most like this order was also run, with no atom moved from this order's own relaxed structure. The lowest of those, which alternates across the (012) planes, lies within 0.5 meV per Mn of it, which is too close to rank. The energy that is given for the best other order counts the lowest of the doubled cells too.", "The splittings leave out spin–orbit coupling, and are between each band and the same band of the other spin at its k-point. A mean splitting is over a mesh of 251 k-points that is skewed to keep off the planes where symmetry allows no splitting. The largest splitting found in the top 1 eV of the filled states is 0.045 eV, between −0.10 and −0.06 eV from the valence top, at the zone-boundary point k = (0, 0.5, 1). Bands are paired in order of energy, which understates a splitting where they cross. Here k is in the reciprocal axes of the conventional cell.", "The remaining notes are on the crystal's structure and ground state.", "The magnetic order is undecided, since the lowest states are too close to rank with confidence.", "The gap depends on the order: in r²SCAN+U and on the same k-points, another state, with a net moment of 5.0 μB per formula unit, has a gap that is 0.14 eV narrower."]}, "run_times": {"this_property": ["r²SCAN+U single point with band energies (48 atoms, 108 k-points, bands at 125 k-points, spin-polarised): 3.3 min on 16 vCPUs (AMD EPYC).", "r²SCAN+U single point, 6 runs (spin-polarised): from 71 s (48 atoms, 4×4×4 k-mesh) to 1.9 min (96 atoms, 32 k-points) on 16 vCPUs (AMD EPYC), summing to 9.4 min.", "Together these used 3.4 vCPU-hours."]}}